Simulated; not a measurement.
{"formula": "Ba(PF6)F", "space_group": "P-1", "property": "point defect", "of": {"defect": "interstitial Li"}, "method": {"name": "r²SCAN supercell at one k-point, searched from several starting structures in PBEsol, relaxed in VASP, given its energies by single points in our DFT code, corrected for its size, and set against HSE06's band edges", "program": "VASP 6.6.1 for the supercells' structures, with our DFT code for their energies, our DFT code for the band edges and the permittivity, and pydefect 0.10.1 for the correction", "known_error": "This sort of defect wasn't checked systematically, but donors' levels deeper than 0.1 eV were 0.4 eV from measured ones on average, and anion vacancies' 0.6 eV; formation energies were 0.5 eV off for Schottky and Frenkel pairs, nearly all in halides, and a like calculation of neutral oxygen vacancies was 0.8 eV off. All those tests but the oxygen vacancies' had VASP's energies for the supercells, and not our DFT code's. The cells weren't relaxed again in our DFT code, which would usually change the energies only slightly."}, "notes": ["Charges from +1 to −1 were calculated, in a supercell of 90 atoms whose images lie 10.7 Å apart. There, at one mean-value k-point, away from Γ, VASP relaxed seven defect structures with PBEsol, and then, with r²SCAN, the best at each charge that the defect held. A relaxation stops, often at its first step in the second functional, once it is predicted to gain under 4 meV more in the first or 8 meV in the second, and that gain is counted. One that runs out of steps may have up to 50 meV left. The size correction (after Kumagai and Oba) uses a static permittivity of 6.5 to 7.9 by axis.", "Only its likeliest places were calculated, so a lower one may have been missed. Only the nearest neighbours are listed, so longer bonds may be left out. HSE06 often makes so wide a gap too narrow, by a few tenths of an eV or, in the widest, by over 2 eV, so levels may lie further from one edge or both than is given, and one just inside the true gap may be missed. The edges' error also passes into the formation energies of charged states, and of those with a shallow or localised carrier.", "The remaining notes are on the crystal's structure and ground state.", "The gap of a halide in r²SCAN is typically 25 to 35% too narrow, by our tests."], "caution": "Some of these results are doubtful; see the notes after them.", "values": {"host_band_gap_eV": 8.68, "stable_charges": [1], "further_charges_may_be_stable": true, "transition_levels": [], "formation_energy_with_fermi_level_at_valence_band_top_eV": {"+1": -3.81}, "formation_energy_with_fermi_level_in_mid_gap_eV": 0.53, "growth_for_these_energies": {"favours_the_defect": "most", "chemical_potentials_from_elements_at_0_K_eV": {"Li": -2.85}, "in_equilibrium_with": ["elemental P", "solid LiF from the Materials Project", "solid LiBaF₃ from the Materials Project"]}}, "structure": {"cell": {"a": 4.705, "b": 7.306, "c": 7.516, "alpha": 106.23, "beta": 102.12, "gamma": 90.3}, "sites": [["Ba", "2i", 0.1691, 0.3317, 0.2772], ["P", "2i", 0.3576, 0.1907, 0.7951], ["F", "2i", 0.1096, 0.0691, 0.8459], ["F", "2i", 0.1492, 0.1808, 0.5941], ["F", "2i", 0.2149, 0.386, 0.8942], ["F", "2i", 0.2837, 0.5905, 0.5946], ["F", "2i", 0.3951, 0.6865, 0.2478], ["F", "2i", 0.4367, 0.7954, 0.9973], ["F", "2i", 0.5048, 0.0045, 0.2964]], "relaxed_in": "r²SCAN", "starting_structure": "a guess, made by putting other elements into another crystal's structure, and relaxing or resizing it with learned potentials"}, "ground_state": {"method": "r²SCAN", "program": "our DFT code", "energy_above_hull_meV_per_atom": 0, "magnetic_order": "none"}, "notes_on_the_results": {"notes": ["Aligned by the mean electrostatic potential, HSE06's valence-band top lies 1.01 eV below r²SCAN's, and its conduction-band bottom 0.45 eV above r²SCAN's, whose gap is 7.22 eV with the supercell's settings. Unless it is said below, a deep level stays put while those edges move, so its depth changes by that edge's shift.", "The formation energies and levels are from single points in our DFT code with r²SCAN, at the same k-point, on the structures that VASP relaxed: the perfect cell's and the defect's at charges of +1, 0 and −1. The elements' energies are our DFT code's too, as the chemical potentials are. The structures, the spins and the orbitals that decide which states count are VASP's. So are r²SCAN's own gap and band edges above.", "At a charge of +1, it has 5 F at 1.85 to 2.23 Å. At a charge of −1, it has 3 F at 1.81 to 2.03 Å, and 2 F atoms have moved 0.6 to 0.8 Å off their sites.", "From its element at 0 K, whatever else that would form, it costs 2.85 eV less.", "At a charge of −1 the defect has more electrons than its kind usually holds. The extra electrons may be trapped on the host's atoms beside it, and no run shows whether they would be lower if trapped far away.", "A charge more negative than 0 would be unusual for this defect, and isn't counted. Whether a charge more negative than +1 is stable isn't known, since that turns on an energy that this method can't give.", "These numbers aren't settled, and are only for information. With the Fermi level at the valence-band top, the formation energy came out at 3.06 eV at a charge of 0 and 7.88 eV at −1. Counted from the valence-band top, the runs put the level (+1/−1) at 5.84 eV.", "F₂ is taken as no richer than at 1000 K and 1 bar, and all else is at 0 K. With the Fermi level less than 3.81 eV above the valence-band top its energy is below zero, so it would form until it had pushed the Fermi level back."]}, "run_times": {"this_property": ["Our DFT code, r²SCAN single point (18 atoms, 45 k-points): 16 s on 4 vCPUs (Intel Xeon).", "Our DFT code, HSE06 single point (18 atoms, 24 k-points): 69 s on 16 vCPUs (Intel Xeon).", "Our DFT code, r²SCAN single point with band energies (18 atoms, 96 k-points, bands at 4 k-points): 17 s on 16 vCPUs (Intel Xeon).", "Our DFT code, r²SCAN DFPT Γ-point phonons, permittivity and Born charges with their ground state (18 atoms, 45 k-points, further k-points of its own for the field's response): 32 s on 16 vCPUs (AMD EPYC).", "pydefect, finite-size charge corrections, 7 runs: 2 to 4 s each on 4 vCPUs (Intel Xeon), summing to 20 s.", "Our DFT code, r²SCAN single point, 4 runs (1 k-point): from 24 s (90 atoms) to 64 s (91 atoms, spin-polarised) on 4 vCPUs (Intel Xeon), summing to 2.5 min.", "Its runs, timed or not, include those on the perfect crystal, and any on an element, but not those behind its hull of competing phases."]}}